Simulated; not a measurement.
{"formula": "Zn4GaAl4", "space_group": "I4/mmm", "property": "electric field gradients and quadrupole couplings", "method": {"name": "r²SCAN", "program": "dft", "known_error": "In our tests on 74 crystals, 83 quadrupole couplings of various elements lay typically 10% from the measured ones, and within 25% four times in five, though small ones can be far off."}, "notes": ["The gradients are for atoms at rest. Vzz is the tensor's principal value of largest size. A coupling is the size of eQVzz/h, for the isotope's tabulated quadrupole moment Q (Stone, IAEA, INDC(NDS)-0833, 2021)."], "caution": "Some of these results are doubtful; see the notes after them.", "structure": {"cell": {"a": 8.401, "c": 3.952}, "sites": [["Zn", "8i", 0.3388, 0, 0], ["Ga", "2a", 0, 0, 0], ["Al", "8h", 0.3313, 0.3313, 0]], "relaxed_in": "r²SCAN", "starting_structure": "a calculated one from the Alexandria database"}, "values": {"sites": {"Zn": {"Vzz_1e21_V_per_m2": 0.64, "asymmetry": 0.72, "isotope": "67Zn", "quadrupole_coupling_size_MHz": 1.88, "highest_NQR_line_MHz": 0.523}, "Ga": {"Vzz_1e21_V_per_m2": -2.35, "asymmetry": 0.0, "isotope": "69Ga", "quadrupole_coupling_size_MHz": 9.72, "highest_NQR_line_MHz": 4.86}, "Al": {"Vzz_1e21_V_per_m2": -0.43, "asymmetry": 0.14, "Vzz_axis": "at right angles to c", "isotope": "27Al", "quadrupole_coupling_size_MHz": 1.51, "highest_NQR_line_MHz": 0.452}}}, "ground_state": {"method": "r²SCAN", "program": "dft", "energy_above_hull_meV_per_atom": 59, "magnetic_order": "none"}, "notes_on_the_results": {"notes": ["Among the atoms of Al, Vzz lies along 2 different directions.", "By Löwdin's projections, Al's p orbital along the axis of Vzz holds 0.76 electrons, and the two across it 0.87 each on average. These counts move charge from anions to cations, so they compare only between sites with like neighbours, and to about 0.03 electron. In our tests an imbalance of under 0.2 electron followed the gradient poorly.", "At Zn and Ga, a coarser mesh of k-points may change the gradient by up to a quarter, or by 0.04 × 10²¹ V/m² where it is small."]}, "run_times": {"this_property": ["r²SCAN single point with electric field gradients (9 atoms, 3,000 k-points): 12 s on 16 vCPUs (AMD EPYC).", "r²SCAN single point with electric field gradients (9 atoms, 1,440 k-points): 20 s on 4 vCPUs (AMD EPYC).", "r²SCAN single point (9 atoms, 648 k-points): 18 s on 4 vCPUs (AMD EPYC).", "Together these used 5.7 vCPU-minutes."]}}